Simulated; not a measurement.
{"formula": "Ti3Si2", "space_group": "P4/mbm", "property": "phonon spectrum", "method": {"name": "harmonic phonons by finite displacements in r²SCAN", "program": "The DFT code for the forces and phonopy 4.13 for the interpolation, with our own scripts for the force constants and sums", "known_error": "In our tests on crystals that r²SCAN makes metals without moments, the entropy at 298 K was typically 2% from the measured one and at worst 13% too low (13 crystals), the highest optical frequency at Γ, without any longitudinal shift, typically 4% and at worst 14% (14), and the zone's boundary wasn't tested."}, "notes": ["The force constants are from frozen waves at 7 distinct wavevectors, on a superlattice that is at least 13 Å across.", "The electrons are smeared by 0.15 eV, which weakens any anomaly that comes from the Fermi surface.", "The sums over the modes are given whether or not the crystal survives to each temperature, and leave out anharmonicity, thermal expansion and the electrons' part.", "The k-points can move a metal's low modes far: in our tests a denser mesh raised one by half in one metal, and made a large imaginary one real in another.", "An instability that the Fermi surface causes between the calculated wavevectors could be missed, as could a weak one to a uniform strain.", "The Debye temperature is that of a Debye spectrum with the same mean frequency, and can lie far from the usual one, which rests on the sound waves.", "The dispersion's lines are in the reciprocal axes of the conventional cell, and run from Γ up to the wave that doubles the primitive cell. A point with * is interpolated, which is least sure for the lowest branches, and can make a real mode imaginary."], "structure": {"cell": {"a": 6.669, "c": 3.403}, "sites": [["Ti", "2a", 0, 0, 0], ["Ti", "4h", 0.1722, 0.6722, 0.5], ["Si", "4g", 0.3734, 0.8734, 0]], "relaxed_in": "r²SCAN", "starting_structure": "a calculated one from the Open Quantum Materials Database"}, "values": {"has_imaginary_modes": false, "highest_frequency_cm-1": 463, "optical_frequencies_at_gamma_cm-1": [160, 189, 198, 200, 208, 208, 227, 234, 234, 247, 247, 279, 281, 281, 286, 319, 337, 344, 344, 350, 370, 370, 374, 374, 382, 455, 460], "frequencies_at_zone_boundary_cm-1": {"X": [122, 122, 128, 128, 185, 185, 191, 191, 194, 194, 247, 247, 252, 252, 266, 266, 273, 273, 327, 327, 357, 357, 363, 363, 370, 370, 371, 371, 462, 462], "Z": [139, 145, 171, 171, 182, 182, 182, 211, 231, 231, 244, 244, 248, 248, 277, 277, 284, 306, 321, 328, 336, 339, 339, 366, 366, 375, 375, 399, 435, 458], "A": [145, 145, 192, 192, 205, 205, 212, 212, 217, 217, 218, 218, 248, 248, 262, 262, 278, 278, 314, 314, 352, 352, 368, 368, 368, 368, 380, 380, 447, 447], "R": [157, 157, 170, 170, 198, 198, 207, 207, 227, 227, 239, 239, 247, 247, 265, 265, 273, 273, 343, 343, 351, 351, 352, 352, 356, 356, 387, 387, 448, 448], "M": [159, 159, 160, 160, 167, 167, 184, 184, 223, 223, 229, 229, 240, 240, 249, 249, 279, 279, 338, 338, 351, 351, 359, 359, 370, 370, 375, 375, 461, 461]}, "dispersion_cm-1": {"(ζ, 0, 0)": {"ζ = 0": [0, 0, 0, 160, 189, 198, 200, 208, 208, 227, 234, 234, 247, 247, 279, 281, 281, 286, 319, 337, 344, 344, 350, 370, 370, 374, 374, 382, 455, 460], "ζ = 1/4*": [64, 68, 104, 158, 173, 195, 195, 195, 209, 210, 237, 243, 246, 258, 268, 276, 279, 287, 313, 339, 347, 351, 355, 368, 369, 371, 373, 379, 458, 462], "ζ = 1/2": [122, 122, 128, 128, 185, 185, 191, 191, 194, 194, 247, 247, 252, 252, 266, 266, 273, 273, 327, 327, 357, 357, 363, 363, 370, 370, 371, 371, 462, 462]}, "(ζ, ζ, 0)": {"ζ = 0": [0, 0, 0, 160, 189, 198, 200, 208, 208, 227, 234, 234, 247, 247, 279, 281, 281, 286, 319, 337, 344, 344, 350, 370, 370, 374, 374, 382, 455, 460], "ζ = 1/4*": [96, 97, 137, 160, 177, 180, 190, 193, 203, 210, 236, 241, 244, 256, 263, 275, 277, 280, 321, 343, 347, 354, 358, 360, 369, 371, 375, 376, 459, 463], "ζ = 1/2": [159, 159, 160, 160, 167, 167, 184, 184, 223, 223, 229, 229, 240, 240, 249, 249, 279, 279, 338, 338, 351, 351, 359, 359, 370, 370, 375, 375, 461, 461]}, "(0, 0, ζ)": {"ζ = 0": [0, 0, 0, 160, 189, 198, 200, 208, 208, 227, 234, 234, 247, 247, 279, 281, 281, 286, 319, 337, 344, 344, 350, 370, 370, 374, 374, 382, 455, 460], "ζ = 1/4*": [126, 126, 152, 154, 167, 167, 199, 207, 213, 220, 231, 231, 256, 258, 258, 260, 276, 276, 331, 337, 343, 343, 363, 363, 374, 375, 378, 378, 447, 459], "ζ = 1/2": [139, 145, 171, 171, 182, 182, 182, 211, 231, 231, 244, 244, 248, 248, 277, 277, 284, 306, 321, 328, 336, 339, 339, 366, 366, 375, 375, 399, 435, 458]}}, "density_of_states": {"bin_width_cm-1": 25, "percent_of_modes": [0, 0, 0, 1, 1, 5, 6, 12, 8, 10, 10, 6, 1, 11, 16, 5, 0, 2, 5]}, "mean_frequency_cm-1": 277, "mean_frequency_by_element_cm-1": {"Ti": 240, "Si": 332}, "debye_temperature_of_the_mean_frequency_K": 531, "widest_gap_cm-1": 36, "branch_groups": [{"branches": 18, "range_cm-1": [0, 306], "kinetic_energy_percent": {"Ti": 84, "Si": 16}}, {"branches": 10, "range_cm-1": [313, 399], "kinetic_energy_percent": {"Si": 72, "Ti": 28}}, {"branches": 2, "range_cm-1": [435, 463], "kinetic_energy_percent": {"Si": 91}}], "zero_point_energy_meV_per_atom": 51.5, "vibrational_free_energy_meV_per_atom": {"50 K": 51, "100 K": 50, "200 K": 42, "298 K": 24, "600 K": -70, "1000 K": -252}, "vibrational_entropy_J_per_K_mol_atoms": {"50 K": 0.5, "100 K": 3.8, "200 K": 13.2, "298 K": 21.1, "600 K": 37.2, "1000 K": 49.6}, "isochoric_heat_capacity_J_per_K_mol_atoms": {"50 K": 1.8, "100 K": 8.8, "200 K": 18.0, "298 K": 21.3, "600 K": 24.0, "1000 K": 24.6}, "isochoric_specific_heat_at_298_K_J_per_g_K": 0.534, "mean_on_site_force_constant_N_per_m": {"Ti": 177, "Si": 195}, "rms_displacement_along_one_axis_at_298_K_Å": {"Ti": 0.063, "Si": 0.063}, "rms_displacement_along_one_axis_at_0_K_Å": {"Ti": 0.04, "Si": 0.045}, "rms_displacement_by_axis_at_298_K_Å": {"Ti": {"c": 0.067, "perpendicular to c": 0.061}, "Si": {"c": 0.068, "perpendicular to c": 0.061}}}, "ground_state": {"method": "r²SCAN", "program": "dft", "energy_above_hull_meV_per_atom": 13, "magnetic_order": "none"}, "notes_on_the_results": {"notes": ["The zone's boundary is listed only where a wave doubles the cell. The softest mode there has 75% of its kinetic energy on Ti and 25% on Si, and moves the atoms mostly perpendicular to c. Ti moves furthest."]}, "run_times": {"this_property": ["r²SCAN single point (10 atoms, 720 k-points): 44 s on 4 vCPUs (Intel Xeon).", "r²SCAN single point, 33 runs: from 27 s (10 atoms, 720 k-points) to 3.2 min (40 atoms, 180 k-points) on 16 vCPUs, summing to 46 min.", "phonopy, phonon spectrum and thermal properties from given force constants (10 atoms): 2 s on 4 vCPUs (AMD EPYC).", "phonopy, phonon density of states from given force constants (10 atoms): 2 s on 4 vCPUs (AMD EPYC).", "phonopy, phonon dispersion from given force constants (10 atoms): 2 s on 4 vCPUs (AMD EPYC).", "Together these used 12 vCPU-hours."]}}